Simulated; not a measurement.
{"formula": "Ca4Al6WO16", "space_group": "I-4", "property": "a calculation that gave no result", "of": {"calculation": "a search for hops in a learned potential", "settings": {"ion": "O", "by": "vacancy"}}, "method": {"name": "a search for hops in a learned potential, for the crystal as relaxed in r²SCAN", "program": "UPET 0.3.1, and the DFT code"}, "notes": ["The remaining notes are on the crystal's structure and ground state.", "In a wide-gap oxide of Ti, V, Nb, Ta, Mo or W, the gap in r²SCAN is typically 0 to 15% below the measured edge of absorption, by our tests."], "structure": {"cell": {"a": 9.249, "c": 9.456}, "sites": [["Ca", "8g", 0.2137, 0.2494, 0.0164], ["Al", "2a", 0, 0, 0], ["Al", "2b", 0, 0, 0.5], ["Al", "8g", 0.0158, 0.2476, 0.7437], ["W", "2c", 0, 0.5, 0.25], ["O", "8g", 0.0153, 0.8434, 0.9024], ["O", "8g", 0.0209, 0.3448, 0.1412], ["O", "8g", 0.0688, 0.1496, 0.5942], ["O", "8g", 0.1484, 0.667, 0.7081]], "relaxed_in": "r²SCAN", "starting_structure": "a calculated one from the Alexandria database"}, "ground_state": {"method": "r²SCAN", "program": "dft", "energy_above_hull_meV_per_atom": 35, "magnetic_order": "none"}, "notes_on_the_results": {"notes": ["No barrier is given for O by vacancies, since the search in the learned potential failed to reach the saddle of a hop that may decide the barrier, and a second search, in PET-OMat, gave no sound path either. So DFT had no sound path to calculate. The search ran in the learned potential PET-MAD, in a supercell of 54 atoms that repeats every 9.2 Å, with the crystal's lattice held. The vacancy and its saddles were then relaxed again in a cell of 216 atoms (16.1 Å), whose energies are given. The potential has no notion of charge. In PET-MAD the perfect supercell is slightly unstable: relaxed from small random shifts, its atoms end up to 0.42 Å from their sites, and its energy falls by 1.0 meV per atom, or 0.05 eV in all. The hops are those of the distorted supercell, with one of each kind standing for the rest. The vacancy is spread out, with 3 O atoms off their sites in place of 4, whose sites span 8.07 Å. It is 0.05 eV higher when spread out, with 2 O atoms off their sites in place of 3, whose sites span 2.90 Å; 0.07 eV higher when spread out, with 3 O atoms off their sites in place of 4, whose sites span 8.07 Å; 0.08 eV higher when split, with one O between two empty sites, O2 and O2, that lie 2.90 Å apart (that O has 1 W at 1.78 Å and 2 Ca at 2.41 to 2.71 Å); and 1.30 eV higher when split, with one O between two empty sites, O1 and O2, that lie 3.74 Å apart (that O has 1 W at 1.75 Å and 1 Ca at 2.26 Å). A plain vacancy at O2 or O3 isn't stable. Energies are counted from the vacancy's lowest form. The vacancy's lowest hops are one from the spread-out form on O2/O2/O2 to the spread-out form on O2/O2/O2, in which 3 atoms move, but not in step, by 2.16, 1.47 and 0.76 Å, with its saddle at 0.39 eV; one from the spread-out form on O2/O2/O2 to the split form on O2/O2, in which 3 atoms move, but not in step, by 1.84, 1.60 and 0.76 Å, at 0.39 eV; one from the spread-out form on O2/O2/O2/O2 to the spread-out form on O2/O2/O2, in which 3 atoms move, but not in step, by 1.69, 1.60 and 0.96 Å, at 0.39 eV; one from the spread-out form on O2/O2/O2/O2 to the spread-out form on O2/O2/O2/O2, in which 2 atoms move together, by 1.69 and 1.48 Å, at 0.39 eV; one from the spread-out form on O2/O2/O2 to the spread-out form on O2/O2/O2/O2, in which 4 atoms move, but not in step, by 2.32, 1.66, 0.76 and 0.75 Å, at 0.39 eV. Of 80 candidate hops, 31 were followed to a saddle. The search dropped 3 of the 80 beforehand, for lying over about 8 eV halfway or for sliding to another resting place. As the potential relaxes them, without DFT, the hops that it followed to a saddle cross the crystal in all three directions at 3.48 eV, which is at best an upper limit. That figure doesn't count as a value. Halfway along, and roughly relaxed by the potential in the smaller cell, 3 hops whose saddles weren't reached lie at 0.03 eV, 0.45 eV (though its saddle is probably over 1.39) and 0.70 eV (though its saddle is probably over 1.39). The search broke down there, so that is no result. One of their bands had its highest image at 3.88 eV when given up, which is no result either. The search was then repeated with PET-OMat as the potential. As the potential relaxes them, without DFT, the hops that it followed to a saddle cross the crystal in all three directions at 3.34 eV, which is at best an upper limit. That figure doesn't count as a value. Halfway along, and roughly relaxed by the potential in the smaller cell, 5 hops whose saddles weren't reached lie at 0.04 eV, 0.06 eV, 0.11 eV, 0.43 eV (though its saddle is probably over 1.77) and 0.53 eV (though its saddle is probably over 1.77). The search broke down there, so that is no result. 2 of their bands had their highest images at 10.89 eV and 3.29 eV when given up, which is no result either. Every barrier, place, length and energy here, but the perfect crystal's, comes from structures that the learned potential relaxed and DFT didn't. Fixed settings of the search for hops, unless a run says otherwise: BFGS relaxes the defect's forms to 0.015 eV/Å or for 150 steps, whichever comes first. Each hop is first relaxed halfway along, in up to 5 of the roomiest ways past the atoms in between. Only hops that may bear on a barrier, and a few more, get a band, by one of those ways. Another way gets one only if its middle lies below that band's top, so a lower way can be missed. A band starts with 5 to 9 images between its ends, and has springs of 1 eV/Å² and the improved tangent. FIRE moves it to 0.3 eV/Å or for 25 steps, and then, with its top image climbing and looser limits for the others, to 0.04 eV/Å or for 80 steps. A band that passes a resting place is split there. A top image that hasn't settled is then moved on its own, by BFGS. A hop is given up if its ends relax to other places, if over 0.12 eV/Å is left on its top image, or if an atom jumps over 2.2 Å between images. In a larger cell BFGS relaxes each form and saddle to 0.01 eV/Å or for 110 steps, with a saddle kept from moving along its unstable mode, or along its band if none is found. It counts as lost there if its fastest atom's distance to one of its 4 nearest neighbours changes by over 0.3 Å. Any band still running 120 minutes into the search is stopped, and so is any relaxation at 180 minutes. Fixed settings of the denser bands in PET-MAD: up to 12 hops that still have no saddle, and may decide the easiest path or the barrier that was asked for, get such bands from two starts, and keep the lower. Those have 7 to 35 images between their ends, whatever number the run has set, and springs of 5 eV/Å². FIRE moves them whole for up to 250 steps, and only then do their top images climb, by BFGS. They are given up 220 minutes into the search, and in this potential the search's other two limits on time are 180 minutes longer than usual. Within one search, any second potential only recalculates the energies, with no atom moved, and its figures aren't given here."]}, "run_times": {"this_calculation": ["The learned potential PET-MAD, relaxations and nudged elastic bands for a vacancy's hops, then single points of the smaller cell in PET-OMat (53 atoms, at least 31 paths, minima and saddles relaxed again with 215 atoms): 4.2 h on 16 vCPUs (Intel Xeon).", "The learned potential PET-OMat, relaxations and nudged elastic bands for a vacancy's hops, then single points of the smaller cell in PET-MAD (53 atoms, at least 28 paths, minima and saddles relaxed again with 215 atoms): 4.2 h on 16 vCPUs (AMD EPYC).", "Together these used 135 vCPU-hours."]}}